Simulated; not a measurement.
{"formula": "Sr2FeTeO6", "space_group": "P-1", "property": "band gap", "method": {"name": "HSE06, without phonons or spin–orbit coupling, but for the values that name the coupling", "program": "dft", "known_error": "In our tests on 44 magnetic insulators of 3d metals, HSE06 missed the measured gap, mostly an edge of absorption, by 0.7 eV on average, and was usually too wide."}, "notes": ["Whether the gap is direct is judged in the zone of the magnetic cell, which is twice as large as the crystal's primitive cell and folds its bands.", "That is with the moments along c, and is only an estimate, since a magnet's band edges may be other states in the two methods.", "The remaining notes are on the crystal's structure and ground state.", "r²SCAN+U can choose the wrong magnetic order, or give one to a crystal that really has none.", "With a U, an order of the d orbitals can distort a crystal far more than it really does."], "structure": {"cell": {"a": 5.616, "b": 5.631, "c": 5.638, "alpha": 91.07, "beta": 119.08, "gamma": 119.17}, "sites": [["Sr", "2i", 0.4926, 0.2453, 0.7454], ["Fe", "1a", 0, 0, 0], ["Te", "1g", 0, 0.5, 0.5], ["O", "2i", 0.0039, 0.2304, 0.2858], ["O", "2i", 0.0746, 0.3272, 0.7965], ["O", "2i", 0.47, 0.7722, 0.6949]], "relaxed_in": "r²SCAN+U (U = 2.5 eV on Fe)", "starting_structure": "a calculated one from the Alexandria database"}, "values": {"band_gap_eV": 1.95, "gap_type": "indirect", "least_direct_gap_eV": 2.14, "band_gap_with_spin_orbit_eV": 1.96, "sizes_of_the_largest_moments_within_atomic_spheres_μB": {"Fe": 3.41}}, "ground_state": {"method": "r²SCAN+U", "program": "dft", "energy_above_hull_meV_per_atom": 18, "band_gap_eV": 1.43, "band_gap_with_spin_orbit_eV": 1.44, "magnetic_order": "antiferromagnetic"}, "notes_on_the_results": {"notes": ["The gap with spin–orbit coupling is HSE06's, plus the 0.01 eV that the coupling adds to the gap in r²SCAN+U on this structure.", "The remaining notes are on the crystal's structure and ground state.", "The crystal's relaxation began in space group C2/m with 10 atoms in the primitive cell, and didn't keep that symmetry."]}, "run_times": {"this_property": ["HSE06 single point with band energies (20 atoms, 36 k-points, bands at 6 k-points, spin-polarised): 65 s on 16 vCPUs (AMD EPYC)."]}}